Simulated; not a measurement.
{"formula": "Mg4GaGe3", "space_group": "Pmm2", "property": "electric field gradients and quadrupole couplings", "method": {"name": "r²SCAN", "program": "dft", "known_error": "In our tests on 74 crystals, 83 quadrupole couplings of various elements lay typically 10% from the measured ones, and within 25% four times in five, though small ones can be far off."}, "notes": ["The gradients are for atoms at rest. Vzz is the tensor's principal value of largest size. A coupling is the size of eQVzz/h, for the isotope's tabulated quadrupole moment Q (Stone, IAEA, INDC(NDS)-0833, 2021). A site's number counts its element's sites in the structure's order."], "structure": {"cell": {"a": 3.895, "b": 4.133, "c": 9.791}, "sites": [["Mg", "1a", 0, 0, 0], ["Mg", "1b", 0, 0.5, 0.5063], ["Mg", "1c", 0.5, 0, 0.2789], ["Mg", "1d", 0.5, 0.5, 0.7729], ["Ga", "1a", 0, 0, 0.7229], ["Ge", "1b", 0, 0.5, 0.2265], ["Ge", "1c", 0.5, 0, 0.5561], ["Ge", "1d", 0.5, 0.5, 0.0544]], "relaxed_in": "r²SCAN", "starting_structure": "a guess, made by putting other elements into a structure that a learned potential had relaxed, and scaling its cell"}, "values": {"sites": {"Mg1": {"Vzz_1e21_V_per_m2": -0.6, "asymmetry": 0.68, "isotope": "25Mg", "quadrupole_coupling_size_MHz": 2.88, "highest_NQR_line_MHz": 0.805}, "Mg2": {"Vzz_1e21_V_per_m2": 0.22, "asymmetry": 0.65, "isotope": "25Mg", "quadrupole_coupling_size_MHz": 1.05, "highest_NQR_line_MHz": 0.295}, "Mg3": {"Vzz_1e21_V_per_m2": -0.48, "asymmetry": 0.76, "isotope": "25Mg", "quadrupole_coupling_size_MHz": 2.31, "highest_NQR_line_MHz": 0.637}, "Mg4": {"Vzz_1e21_V_per_m2": 0.33, "asymmetry": 0.48, "isotope": "25Mg", "quadrupole_coupling_size_MHz": 1.58, "highest_NQR_line_MHz": 0.455}, "Ga": {"Vzz_1e21_V_per_m2": -2.33, "asymmetry": 0.23, "Vzz_axis": "along c (towards a neighbouring Mg)", "isotope": "69Ga", "quadrupole_coupling_size_MHz": 9.65, "highest_NQR_line_MHz": 4.87}, "Ge1": {"Vzz_1e21_V_per_m2": -6.61, "asymmetry": 0.62, "isotope": "73Ge", "quadrupole_coupling_size_MHz": 31.3, "highest_NQR_line_MHz": 5.06}, "Ge2": {"Vzz_1e21_V_per_m2": -1.34, "asymmetry": 0.1, "isotope": "73Ge", "quadrupole_coupling_size_MHz": 6.34, "highest_NQR_line_MHz": 1.06}, "Ge3": {"Vzz_1e21_V_per_m2": -6.99, "asymmetry": 0.62, "isotope": "73Ge", "quadrupole_coupling_size_MHz": 33.1, "highest_NQR_line_MHz": 5.34}}}, "ground_state": {"method": "r²SCAN", "program": "dft", "energy_above_hull_meV_per_atom": 122, "magnetic_order": "none"}, "notes_on_the_results": {"notes": ["By Löwdin's projections, Ga's p orbital along the axis of Vzz holds 1.05 electrons, and the two across it 0.99 each on average. These counts move charge from anions to cations, so they compare only between sites with like neighbours, and to about 0.03 electron. In our tests an imbalance of under 0.2 electron followed the gradient poorly.", "At Mg1, Mg2, Mg3, Mg4, Ge1, Ge2 and Ge3, a coarser mesh of k-points may change the gradient by up to a quarter, or by 0.04 × 10²¹ V/m² where it is small."]}, "run_times": {"this_property": ["r²SCAN single point with electric field gradients, 2 runs (8 atoms): 12 s (1,200 k-points) and 29 s (2,520 k-points) on 16 vCPUs (AMD EPYC).", "r²SCAN single point (8 atoms, 560 k-points): 29 s on 4 vCPUs (AMD EPYC).", "Together these used 13 vCPU-minutes."]}}